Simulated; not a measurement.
{"formula": "KAlF4", "space_group": "P2_1/m", "property": "electric field gradients and quadrupole couplings", "method": {"name": "r²SCAN", "program": "dft", "known_error": "In our tests on 74 crystals, 83 quadrupole couplings of various elements lay typically 10% from the measured ones, and within 25% four times in five, though small ones can be far off."}, "notes": ["The gradients are for atoms at rest. Vzz is the tensor's principal value of largest size. A coupling is the size of eQVzz/h, for the isotope's tabulated quadrupole moment Q (Stone, IAEA, INDC(NDS)-0833, 2021). A site's number counts its element's sites in the structure's order.", "The remaining notes are on the crystal's structure and ground state.", "The gap of a halide in r²SCAN is typically 25 to 35% too narrow, by our tests."], "structure": {"cell": {"a": 6.411, "b": 7.239, "c": 7.344, "beta": 106.63}, "sites": [["K", "2e", 0.4458, 0.25, 0.3619], ["K", "2e", 0.4629, 0.25, 0.8643], ["Al", "2a", 0, 0, 0], ["Al", "2c", 0, 0, 0.5], ["F", "2e", 0.9471, 0.25, 0.9624], ["F", "2e", 0.9549, 0.25, 0.5138], ["F", "4f", 0.0052, 0.0266, 0.2513], ["F", "4f", 0.2841, 0.0333, 0.5768], ["F", "4f", 0.2822, 0.039, 0.064]], "relaxed_in": "r²SCAN", "starting_structure": "a measured one from the Crystallography Open Database"}, "values": {"sites": {"K1": {"Vzz_1e21_V_per_m2": -1.91, "asymmetry": 0.06, "isotope": "39K", "quadrupole_coupling_size_MHz": 2.79, "highest_NQR_line_MHz": 1.39}, "K2": {"Vzz_1e21_V_per_m2": -2.31, "asymmetry": 0.21, "isotope": "39K", "quadrupole_coupling_size_MHz": 3.37, "highest_NQR_line_MHz": 1.7}, "Al1": {"Vzz_1e21_V_per_m2": -2.77, "asymmetry": 0.01, "Vzz_axis": "towards a neighbouring F", "isotope": "27Al", "quadrupole_coupling_size_MHz": 9.82, "highest_NQR_line_MHz": 2.95}, "Al2": {"Vzz_1e21_V_per_m2": -2.64, "asymmetry": 0.06, "Vzz_axis": "towards a neighbouring F", "isotope": "27Al", "quadrupole_coupling_size_MHz": 9.37, "highest_NQR_line_MHz": 2.81}, "F1": {"Vzz_1e21_V_per_m2": 11.0, "asymmetry": 0.07}, "F2": {"Vzz_1e21_V_per_m2": 11.2, "asymmetry": 0.06}, "F3": {"Vzz_1e21_V_per_m2": 11.7, "asymmetry": 0.1}, "F4": {"Vzz_1e21_V_per_m2": 6.71, "asymmetry": 0.02}, "F5": {"Vzz_1e21_V_per_m2": 6.68, "asymmetry": 0.01}}}, "ground_state": {"method": "r²SCAN", "program": "dft", "energy_above_hull_meV_per_atom": 0, "magnetic_order": "none"}, "notes_on_the_results": {"notes": ["By Löwdin's projections, Al1's p orbital along the axis of Vzz holds 0.38 electrons, and the two across it 0.36 each on average; Al2's p orbital along the axis of Vzz holds 0.37 electrons, and the two across it 0.36 each on average. These counts move charge from anions to cations, so they compare only between sites with like neighbours, and to about 0.03 electron. In our tests an imbalance of under 0.2 electron followed the gradient poorly."]}, "run_times": {"this_property": ["r²SCAN single point with electric field gradients (24 atoms, 120 k-points): 8 s on 16 vCPUs (AMD EPYC).", "r²SCAN single point (24 atoms, 120 k-points): 10 s on 16 vCPUs (AMD EPYC).", "Together these used 4.8 vCPU-minutes."]}}